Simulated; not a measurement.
{"property": "capture of carriers at a defect's level", "host": "Hf₀.₅Zr₀.₅O₂ in hafnia's polar orthorhombic form, with Hf and Zr in alternate (001) planes", "formula": "HfZrO4", "space_group": "Pc", "defect": "C on a site of O next to F on a site of O", "symbol": "C_O–F_O", "level": "(+1/0)", "lies_on": "site 1 of O's 4 kinds (1 Hf and 2 Zr at a mean 2.11 Å in the crystal) and site 2 of O's 4 kinds (2 Hf and 1 Zr at a mean 2.11 Å in the crystal)", "method": "Every value is calculated by DFT, and not measured, in our plane-wave PAW DFT code. Each is under its method's name: the screened hybrid HSE06; DD-r²SCAN, which is r²SCAN with a share of 1/ε∞ = 0.205 of unscreened exact exchange; the middle-range hybrid HISS; or plain r²SCAN, whose gap is too narrow. The cell has 144 sites, on r²SCAN's lattice, with one mean-value k-point and smooth cutoffs centred on 510 eV (HSE06 and HISS) and 570 eV (DD-r²SCAN and r²SCAN). Each charge's start came from a search of many sites, shapes and spins in r²SCAN and HSE06, on an earlier build. HSE06 relaxed those starts. To find two states that a downhill path joins, one charge's structure is then given the other charge and relaxed. Each method relaxed both states at those spins, and followed each along the line through the minima, with closed shells kept unpolarised. Lower electronic states were searched for at both minima's structures, and not at the other points. The points take a looser SCF tolerance than the default, which moved a test's energy by under 0.2 meV. Where the carrier leaves its orbital on the defect, the difference of the two curves is extended as a straight line. Levels have Kumagai and Oba's correction (Phys. Rev. B 89, 195205), and count from that method's own band edges. The ions beyond the cell are added, as a second vibration that a point charge displaces, to the relaxation energies, Huang–Rhys factors, light, barriers and cross-sections. Cross-sections follow Alkauskas, Yan and Van de Walle (Phys. Rev. B 90, 075202), on each method's anharmonic curves. All take HSE06's electron–phonon coupling with the bands within 26 meV of the edge, uncorrected for the cell's charge, and a point charge's Sommerfeld factor at HSE06's harmonic mean mass. That analysis is by our own code. There is no spin–orbit coupling, dispersion term, vibrational entropy or narrowing of the gap by vibrations.", "lab_check": {"result": "This kind missed most of the marks that were set before it was compared with measurements. Only its levels passed. The figures are HSE06's, mostly for Si, Ge and GaN, and no gate oxide or silicon nitride was checked.", "levels": "Passed in HSE06 and DD-r²SCAN, and missed in the other two. 55 of 57 were found, and missed by 0.13 eV on average (10% of the gap), and by up to 0.67. DD-r²SCAN's missed by 0.13, HISS's by 0.18 and r²SCAN's by 0.28. Differences within a host missed by 0.14 eV, which is 90% of their mean size, though those over 0.2 eV had the right sign in 93% of pairs. The only three in oxides (Ga₂O₃ and ZnO) were all about 0.4 eV too shallow (34 to 71% of their depth). HSE06's gaps of GaN and AlN are 8% too narrow, and the other hybrids' 5 to 16% too wide. Oxides' gaps may be further off.", "relaxation_energies": "Missed. 20 were too large by 0.17 eV on average (53% of the measured mean), as an offset and not a factor, and the other hybrids' were larger still. In GaN about 0.07 eV of that comes from how the measured ones are defined. Changes within a host were good to 28%, and those over 0.1 eV had the right sign in 96% of pairs. Ten phonon energies were 37% too low, largely as they leave out the ions beyond the cell.", "light": "Missed. All 16 energies were too low, by 0.45 eV on average (17%; DD-r²SCAN's missed by 12% and HISS's by 11%) and by up to 1.3 in ZnO, though changes over 0.2 eV within a host all had the right sign. Ten widths in GaN were within 11% on average, but their order was unreliable.", "cross_sections": "Missed badly. 30 of 44 got a value. The 16 that release under three times their relaxation energy were off by a median factor of 10, and by up to 10⁵. The other 14 were off by a median factor of about 6,000, and by up to 10¹⁰ or more, nearly all too low, as were all 7 at attractive centres.", "barriers": "Missed. The cross-sections' own had a value for only 11, which missed by 0.02 eV on average, or as much as their size. Of the 16 classical barriers on the curves, 8 were under 0.1 eV, and the rest were 0.12 to 2.3 eV. So a high barrier or a small cross-section here doesn't show that the real capture is slow."}, "known_error": "A random sample, of 69 levels of 25 defects, was repeated in HSE06 in a cell about twice as large, at one k-point. In gaps over 2 eV the levels moved by 0.3% of the gap on average, the relaxation energies by 1.5% of their mean and the barriers by 5% of theirs. In narrower gaps those were 1.3%, 7% and 27%, the last mostly in a few cases. Cross-sections typically moved under twofold, but at worst by over 10⁵ (in Ge). By the later, fuller set of those repeats, about one in nine distances between the minima, and one in seven Huang–Rhys factors, moved by 10% or more. Searching 26 crossings in all coordinates changed their barriers by about 20% of their mean, and lowered 5 by over 0.1 eV. In a small cell, VASP's HSE06 repeated 172 sums of the two relaxation energies to 0.3% of their mean in the wider gaps, and to 0.5% in the narrower. In one more it ended in another electronic state, and was 55% higher. A barrier that rests on an extended curve is rough. Searching 61 defects again, with three times the random moves, found a lower state at 7 of their 183 stable charges (4%).", "definitions": "Q is the mass-weighted distance along the straight line from the higher charge's minimum (x = 0) to the lower's (x = 1). A charge's relaxation energy is its energy at the other's structure above its own minimum. Its phonon energy is from the cell's curvature along Q about that minimum, and its Huang–Rhys factor counts the phonons in its relaxation. A barrier on the curves is the least classical energy at which the two states meet, with the carrier at its band's edge. Tunnelling or a crossing off the line can make a real activation energy far lower, and a repulsive centre's field adds to it. Marcus's is (released − λ)²/4λ, for the mean relaxation energy λ, where the two are within twofold. A capture is inverted if it releases more than the final charge's relaxation energy. Light's energies are vertical ones, between the level and that band's edge. They're given where they lie in the gap and both charges keep the carrier on the defect, and don't show that it glows. A width is at half height, for a Gaussian. It takes one vibration along the line for all those in the cell, and so is narrower than they would give wherever soft and stiff ones both take part. A cross-section is for direct capture by many phonons alone, into one final structure, and is the coefficient over √(3kT/m), with the density-of-states mass. It leaves out capture through excited or hydrogen-like states, other vibrations, Auger capture and light, so a real one can be far larger. The carrier is taken to be in its band, though many oxides trap holes by themselves. A host's atom between the sites, with an empty site beside it, has sometimes just swung aside by about 1 Å, with its bonds whole. A small v is a vacancy.", "notes_with_values_in_HSE06_unless_they_name_another_method": ["In this host HSE06 traps a hole with no defect, about 0.35 eV from its band's edge. So a defect binds one only by as much as its level is deeper than that.", "Some of these results are doubtful; see the notes after them."], "band_gap_eV": {"HSE06": 5.62, "DD-r²SCAN": 6.33, "HISS": 6.49, "r²SCAN": 4.47}, "level_above_valence_band_eV": {"HSE06": 3.14, "DD-r²SCAN": 3.29, "HISS": 3.64, "r²SCAN": 2.12}, "distance_between_the_minima_u½Å": {"HSE06": 5.27, "DD-r²SCAN": 5.22, "HISS": 5.23, "r²SCAN": 5.21}, "longest_move_of_an_atom_Å": {"HSE06": 0.64, "DD-r²SCAN": 0.64, "HISS": 0.67, "r²SCAN": 0.61}, "part_of_each_relaxation_energy_from_ions_beyond_the_cell_eV": 0.29, "states": [{"charge": 1, "net_spin_μB": 0, "structure_in_HSE06": "One C lies 0.57 Å from a 3-fold site of O, with 1 O at 1.56 Å, 2 Zr at 2.15 to 2.17 Å and 2 Hf at 2.28 to 2.75 Å. One F lies on a 3-fold site of O, with 2 Hf at 2.14 to 2.22 Å, 1 Zr at 2.46 Å and 4 O at 2.53 to 2.75 Å. Those two atoms are 2.93 Å apart. Of the host's other atoms, these have drawn apart: Zr–O from 2.16 to 2.88 Å.", "relaxation_energy_eV": {"HSE06": 1.52, "DD-r²SCAN": 1.43, "HISS": 1.49, "r²SCAN": 1.25}, "phonon_energy_meV": {"HSE06": 55, "DD-r²SCAN": 53, "HISS": 57, "r²SCAN": 49}, "Huang_Rhys_factor": {"HSE06": 26.0, "DD-r²SCAN": 25.0, "HISS": 25.0, "r²SCAN": 23.0}}, {"charge": 0, "net_spin_μB": 1, "structure_in_HSE06": "One C lies on a 3-fold site of O, with 2 Zr at 2.09 to 2.15 Å, 1 Hf at 2.20 Å and 1 O at 2.65 Å. One F lies on a 3-fold site of O, with 2 Hf at 2.12 to 2.23 Å, 1 Zr at 2.42 Å and 3 O at 2.53 to 2.67 Å. Those two atoms are 2.93 Å apart.", "relaxation_is_a_rough_one_from_an_extended_curve_in": "HSE06, DD-r²SCAN, HISS and r²SCAN", "relaxation_energy_eV": {"HSE06": 2.94, "DD-r²SCAN": 3.22, "HISS": 3.31, "r²SCAN": 2.91}, "phonon_energy_meV": {"HSE06": 36, "DD-r²SCAN": 37, "HISS": 39, "r²SCAN": 35}, "Huang_Rhys_factor": {"HSE06": 77.0, "DD-r²SCAN": 83.0, "HISS": 82.0, "r²SCAN": 78.0}}], "electron_capture": {"reaction": "C_O–F_O(+1) + e⁻ → C_O–F_O(0)", "centre": "attractive", "energy_released_eV": {"HSE06": 2.48, "DD-r²SCAN": 3.04, "HISS": 2.86, "r²SCAN": 2.35}, "barrier_rests_on_an_extended_curve_in": "HSE06, DD-r²SCAN, HISS and r²SCAN", "barrier_on_the_curves_eV": {"HSE06": 0.05, "DD-r²SCAN": 0.01, "HISS": 0.05, "r²SCAN": 0.06}, "Marcus's_barrier_eV": {"HSE06": 0.01}, "absorbed_light_that_frees_the_carrier_eV": {"HSE06": 4.0, "DD-r²SCAN": 4.47, "HISS": 4.35, "r²SCAN": 3.6}, "doubts_on_the_cross_section": "An attractive centre often captures much faster through its hydrogen-like states.", "direct_multiphonon_cross_section_at_300_K_cm²": {"HSE06": 6.6e-15, "DD-r²SCAN": 2.2e-14, "HISS": 7.3e-15, "r²SCAN": 3.6e-15}, "its_range_among_the_hybrids_in_decades": 0.5, "in_HSE06": {"coupling_eV_per_u½Å": 0.0066, "coupling_taken_at": "C_O–F_O(0)", "Sommerfeld_factor_at_300_K": 9.2, "coefficient_at_300_K_cm³_per_s": 5.7e-08, "cross_section_cm²": {"150 K": 1e-14, "450 K": 5.4e-15}, "its_activation_energy_near_300_K_eV": -0.01}}, "hole_capture": {"reaction": "C_O–F_O(0) + h⁺ → C_O–F_O(+1)", "centre": "neutral", "energy_released_eV": {"HSE06": 3.14, "DD-r²SCAN": 3.29, "HISS": 3.64, "r²SCAN": 2.12}, "barrier_on_the_curves_eV": {"HSE06": "not found, as the level stops moving", "DD-r²SCAN": "not found, as the level stops moving", "HISS": "not found, as the level stops moving", "r²SCAN": "not found, as the level stops moving"}, "Marcus's_barrier_eV": {"HSE06": 0.09}, "emitted_light_eV": {"HSE06": 1.62, "DD-r²SCAN": 1.86, "HISS": 2.15, "r²SCAN": 0.87}, "its_width_at_0_K_eV": {"HSE06": 0.4, "DD-r²SCAN": 0.4, "HISS": 0.4, "r²SCAN": 0.39}, "no_cross_section": "The curves give none."}, "agreement_between_methods": {"the_level_lies": {"in the gap's upper half": "HSE06, DD-r²SCAN and HISS", "in the gap's lower half": "r²SCAN"}, "the_electron's_capture_is": {"not inverted": "HSE06, DD-r²SCAN, HISS and r²SCAN"}, "the_hole's_capture_is": {"inverted": "HSE06, DD-r²SCAN, HISS and r²SCAN"}, "range_of_λ_among_the_hybrids_as_percent_of_its_mean": 7}, "atoms_in_HSE06": {"orbital_that_takes_the_carrier": "By Löwdin's projections at x = 0.5 and one k-point, which can make like atoms differ, it has 48% on C1 (mostly p), 14% on O1 (mostly p), 12% on Zr2 (mostly d) and 6% on Hf3 (mostly d), and 2% on the half of the atoms that is furthest from the defect.", "bonds_and_near_distances_that_change_most_Å_from_+1_to_0": ["C1–O1 1.556 → 2.717", "Zr3–O1 2.884 → 2.163", "Hf4–C1 2.753 → 3.288", "O2–Zr1 2.116 → 2.227", "Zr3–O9 2.026 → 2.124", "O8–Zr4 2.261 → 2.164"], "columns": "atom | place at x = 0, in Å from the defect's middle | move to x = 1, in Å | moments at x = 0 and 1, in μB | Bader charges likewise", "nearest_atoms": ["C1 | -0.39 0.14 -1.40 | -0.48 -0.27 0.17 | 0.00 0.56 | -1.07 -1.51", "F1 | 0.39 -0.14 1.40 | 0.02 0.02 0.00 | 0.00 0.00 | -0.83 -0.83", "O1 | 1.12 0.48 -1.41 | 0.63 0.09 0.08 | 0.00 0.05 | -1.21 -1.37", "Hf1 | 1.28 1.72 1.99 | 0.00 0.01 0.01 | 0.00 0.00 | 2.80 2.79", "Zr1 | 0.89 -1.41 -0.64 | 0.02 0.20 -0.06 | 0.00 0.05 | 2.58 2.59", "Zr2 | -1.72 1.65 -0.59 | -0.03 0.00 0.02 | 0.00 0.08 | 2.61 2.57", "Hf2 | -1.50 -1.14 1.99 | 0.01 0.01 -0.04 | 0.00 0.01 | 2.79 2.78", "Hf3 | -1.31 -1.04 -3.12 | -0.07 -0.03 -0.03 | 0.00 0.05 | 2.69 2.66", "O2 | -0.39 -2.44 0.69 | 0.04 0.02 -0.01 | 0.00 0.01 | -1.39 -1.39", "O3 | 2.87 0.57 1.15 | 0.05 0.03 0.08 | 0.00 0.00 | -1.38 -1.38", "O4 | -0.89 -0.10 3.73 | 0.00 0.00 0.00 | 0.00 0.00 | -1.36 -1.37", "O5 | -0.13 2.76 -1.89 | -0.02 -0.14 0.03 | 0.00 0.02 | -1.37 -1.39", "O6 | 0.31 -0.05 -4.04 | 0.02 -0.03 0.15 | 0.00 0.02 | -1.36 -1.38", "O7 | -2.26 0.57 1.23 | -0.01 0.04 0.08 | 0.00 0.01 | -1.39 -1.38", "Hf4 | 1.11 1.61 -3.18 | 0.10 -0.03 0.07 | 0.00 0.01 | 2.77 2.78", "Zr3 | 3.61 1.65 -0.52 | -0.09 -0.06 -0.07 | 0.00 0.01 | 2.72 2.74", "O8 | 4.24 -0.08 -1.33 | 0.13 -0.02 0.01 | 0.00 0.00 | -1.37 -1.37", "O9 | 4.91 2.62 0.70 | -0.01 -0.03 -0.02 | 0.00 0.00 | -1.37 -1.39", "Zr4 | 6.13 -1.08 -0.60 | 0.02 -0.01 0.00 | 0.00 0.00 | 2.74 2.74"]}, "curves_in_HSE06": {"columns": "x | Q in u½Å | the cell's energy in eV above its own minimum, of C_O–F_O(+1) | of C_O–F_O(0). Brackets mark a point that the curve leaves out, as one charge's electrons are changing their state there or before it, and a dash one that wasn't obtained.", "points": ["-0.36 | -1.87 | 2.688 | (5.049)", "-0.29 | -1.52 | 1.459 | (3.823)", "-0.21 | -1.10 | 0.613 | (2.979)", "-0.18 | -0.93 | 0.402 | (2.768)", "0.00 | 0.00 | 0.000 | (2.359)", "0.17 | 0.88 | 0.154 | 2.055", "0.33 | 1.76 | 0.424 | 1.458", "0.50 | 2.64 | 0.670 | 0.867", "0.67 | 3.51 | 0.860 | 0.407", "0.83 | 4.39 | 1.025 | 0.109", "1.00 | 5.27 | 1.233 | 0.000", "1.19 | 6.29 | 1.648 | 0.175", "1.35 | 7.11 | 2.240 | 0.639", "1.50 | 7.90 | 3.132 | 1.445", "1.64 | 8.64 | 4.399 | 2.655"]}, "repeats": {"HSE06_in_96_sites_at_one_k_point": {"note": "A relaxation energy is a rough one, from an extended curve.", "level_above_valence_band_eV": 3.09, "distance_u½Å": 5.3, "relaxation_energies_eV": [1.48, 2.97], "barriers_eV": {"electron": 0.05, "hole": "not found, as the level stops moving"}}}, "host_crystal": {"primitive_cell_Å": ["0.0000 5.0511 0.0000", "-0.0077 0.0000 5.0781", "5.2654 0.0000 -0.0080"], "supercell_matrix": [[-2, 1, -1], [1, -2, -1], [-1, -2, 1]], "nearest_image_Å": 12.5, "means_over_directions_in_r²SCAN": {"optical_permittivity": 4.88, "static_permittivity": 23.6, "mean_longitudinal_optical_phonon_meV": 83}, "masses_of_one_band_and_valley_in_HSE06": {"electron": {"density_of_states": 1.8, "harmonic_mean": 1.8}, "hole": {"density_of_states": 2.5, "harmonic_mean": 1.7}}}, "notes_on_the_results": {"notes_with_values_in_HSE06_unless_they_name_another_method": ["At the other charge's structure C_O–F_O(+1) has a lower electronic state than the one whose values are given: by 0.12 eV in HSE06 (net spin 0 μB), 0.26 eV in DD-r²SCAN (net spin 0 μB), 0.17 eV in HISS (net spin 0 μB) and 0.21 eV in r²SCAN (net spin 0 μB).", "This C_O–F_O(0) lies 0.09 eV above the lowest that was found at that charge, which lies on site 1 of O's 4 kinds (1 Hf and 2 Zr at a mean 2.11 Å in the crystal) and site 4 of O's 4 kinds (2 Hf and 2 Zr at a mean 2.19 Å in the crystal). The level between the two charges' lowest states, which needs a change of site, is at 3.05 eV from the valence band's edge.", "C_O–F_O(0) is never the lowest charge (a negative U), by at least 0.15 eV: +1 and -1 are equal at 2.90 eV from the valence band's edge, though their lowest states and its own aren't all on one kind of site.", "In HSE06, DD-r²SCAN, HISS and r²SCAN the level stops moving along the line before it reaches the valence band. An excited state, which an extended curve may follow, or other motions could still take it there, so this doesn't show that holes are captured slowly.", "In HSE06, DD-r²SCAN, HISS and r²SCAN an atom moves by over 0.6 Å, so one straight vibration describes the change only roughly."]}, "run_times": ["HSE06 relaxation and search for lower electronic states in our DFT code, 4 runs (144 atoms): 31 to 50 s each on one H100.", "HSE06 in our DFT code: both charges' relaxations, the points of both curves, and the searches for lower electronic states, 2 runs (96 to 144 atoms): 189 to 314 s each on one H100.", "HSE06 relaxation of the perfect supercell, and band edges in the primitive cell, in our DFT code, 2 runs (96 to 144 atoms): 12 to 24 s each on one H200.", "HSE06 electron–phonon couplings with the band edges in our DFT code (144 atoms): 104 s on one H100.", "DD-r²SCAN in our DFT code: both charges' relaxations, the points of both curves, and the searches for lower electronic states (144 atoms): 387 s on one H100.", "DD-r²SCAN relaxation of the perfect supercell, and band edges in the primitive cell, in our DFT code (144 atoms): 31 s on one H200.", "HISS in our DFT code: both charges' relaxations, the points of both curves, and the searches for lower electronic states (144 atoms): 404 s on one H100.", "HISS relaxation of the perfect supercell, and band edges in the primitive cell, in our DFT code (144 atoms): 34 s on one H200.", "r²SCAN in our DFT code: both charges' relaxations, the points of both curves, and the searches for lower electronic states (144 atoms): 2,232 s on 32 vCPUs (Intel Xeon Platinum 8488C).", "r²SCAN relaxation of the perfect supercell, and band edges in the primitive cell, in our DFT code (144 atoms): 30 s on 32 vCPUs (AMD EPYC)."]}